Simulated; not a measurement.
{"formula": "Mg2NiF6", "space_group": "P4_2/mnm", "property": "lattice thermal conductivity", "of": {"temperature_K": 600}, "method": {"name": "the phonons' Boltzmann equation with three-phonon, four-phonon and isotope scattering but none by spins, and wave-like tunnelling between branches, on forces from r²SCAN+U", "program": "The DFT code, phono3py 4.13 and FourPhonon 1.3, with our own scripts for the force constants", "known_error": "In our test of r²SCAN near 300 K on 44 crystals that are bonded in three dimensions, it lay typically 13% above single crystals' measured values and 50% above polycrystals', and one in ten was off by a factor of 2. None of those was a metal or a magnet, or held hydrogen."}, "notes": ["The crystal is taken as perfectly ordered, and any mixing of its elements on one kind of site, as in a solid solution, would usually lower the conductivity, and greatly if their masses differ widely.", "The conductivity is a mean over directions, for the perfect lattice as it is at 0 K, whether or not that survives to this temperature.", "The force constants were fitted to the forces in 34 randomly displaced supercells, with Born charges found by perturbation theory with PBEsol+U, on the crystal as relaxed in that, with a U of 6.2 eV on Ni.", "The strongest bonds set the cubic forces' share, which says little of a loosely held atom.", "The carriers' medians are weighted by the heat that each mode carries, and that of the free path needn't be the product of the other two. These medians follow whichever modes still carry the heat, so more scattering can raise them.", "Branches are counted from the lowest at each wavevector.", "The phonons' mesh has 405 wavevectors, and a listed mode's share of the heat is that of all its equivalent wavevectors together. The modes nearest Γ also stand for the longer waves that the mesh misses, so their shares, and those of the lowest frequencies, depend on the mesh.", "Tunnelling between branches is in the conductivity, and is left out of the shares of the heat and of the medians.", "An element's sites are numbered in the order in which the structure lists them.", "The heat capacity and the diffusivity too are the vibrations' alone.", "Wavevectors q are in the reciprocal axes of the conventional cell.", "The remaining notes are on the crystal's structure and ground state.", "In our tests on five chlorides and bromides, the gap in r²SCAN with a U was up to 1.5 eV too narrow. We have tested no fluoride, whose gap may be several eV too narrow.", "r²SCAN+U can choose the wrong magnetic order, or give one to a crystal that really has none."], "structure": {"cell": {"a": 4.638, "c": 9.166}, "sites": [["Mg", "4e", 0, 0, 0.3331], ["Ni", "2a", 0, 0, 0], ["F", "4f", 0.3051, 0.3051, 0], ["F", "8j", 0.3019, 0.3019, 0.3315]], "relaxed_in": "r²SCAN+U (U = 2.4 eV on Ni)", "starting_structure": "a calculated one from the Alexandria database"}, "values": {"conductivity_W_per_m_K": 6.7, "conductivity_by_axis_W_per_m_K": {"a": 6.0, "b": 6.0, "c": 8.1}, "isotopically_pure_conductivity_W_per_m_K": 6.7, "conductivity_in_100_nm_grains_W_per_m_K": 5.7, "conductivity_by_axis_within_one_100_nm_grain_W_per_m_K": {"a": 5.2, "b": 5.2, "c": 6.9}, "frequency_below_which_heat_is_carried_in_100_nm_grains_cm-1": {"50%": 118, "90%": 279}, "percent_of_heat_by_the_lowest_three_branches_in_100_nm_grains": 47, "lattice_thermal_diffusivity_mm2_per_s": 1.9, "isochoric_heat_capacity_MJ_per_m3_K": 3.58, "heat_carriers": {"median_free_path_nm": 9.5, "median_speed_km_per_s": 3.4, "median_lifetime_ps": 2.5, "percent_of_heat_capacity_that_carries_half_the_heat": 2.4}, "frequency_below_which_heat_is_carried_cm-1": {"50%": 111, "90%": 265}, "percent_of_heat_by_frequency_cm-1": {"0 to 50": 16, "50 to 100": 30, "100 to 150": 22, "150 to 200": 11, "200 to 250": 8, "250 to 300": 6, "300 to 350": 3, "over 350": 4}, "percent_of_heat_by_branch": {"1": 25, "2": 15, "3": 13, "4": 5, "5": 2, "6": 3, "7 to 54": 36}, "modes_that_carry_the_most_heat": [{"branch": 3, "at": "q = (1/9, 0, 1/5)", "equivalent_wavevectors": 8, "frequency_cm-1": 74, "speed_km_per_s": 6.8, "lifetime_ps": 6.1, "percent_of_heat": 3.2}, {"branch": 3, "at": "q = (1/9, 0, 0)", "equivalent_wavevectors": 4, "frequency_cm-1": 49, "speed_km_per_s": 6.0, "lifetime_ps": 12, "percent_of_heat": 2.9}, {"branch": 1, "at": "q = (1/9, 0, 1/5)", "equivalent_wavevectors": 8, "frequency_cm-1": 39, "speed_km_per_s": 3.6, "lifetime_ps": 17, "percent_of_heat": 2.5}, {"branch": 3, "at": "q = (0, 0, 1/5)", "equivalent_wavevectors": 2, "frequency_cm-1": 54, "speed_km_per_s": 7.4, "lifetime_ps": 13, "percent_of_heat": 2.2}, {"branch": 1, "at": "q = (1/9, 0, 0)", "equivalent_wavevectors": 4, "frequency_cm-1": 30, "speed_km_per_s": 3.7, "lifetime_ps": 22, "percent_of_heat": 2.1}, {"branch": 1, "at": "q = (2/9, 1/9, 1/5)", "equivalent_wavevectors": 16, "frequency_cm-1": 61, "speed_km_per_s": 4.0, "lifetime_ps": 6.0, "percent_of_heat": 1.6}, {"branch": 1, "at": "q = (1/9, 1/9, 1/5)", "equivalent_wavevectors": 8, "frequency_cm-1": 39, "speed_km_per_s": 3.2, "lifetime_ps": 14, "percent_of_heat": 1.6}, {"branch": 1, "at": "q = (2/9, 1/9, 0)", "equivalent_wavevectors": 8, "frequency_cm-1": 59, "speed_km_per_s": 5.4, "lifetime_ps": 6.0, "percent_of_heat": 1.5}], "heat_capacity_weighted_anharmonic_linewidth_percent_of_frequency": 3.2, "cubic_forces_at_classical_thermal_displacements_percent_of_harmonic": 28, "four_phonon_percent_of_heat_carrying_phonons_scattering": 14, "tunnelling_percent_of_conductivity": 14}, "ground_state": {"method": "r²SCAN+U", "program": "dft", "energy_above_hull_meV_per_atom": 2, "magnetic_order": "antiferromagnetic"}, "notes_on_the_results": {"notes": ["The forces are those of the antiferromagnetic state that was calculated, at 0 K. Its spins then have less symmetry than the crystal, so the fit averages the force constants over their domains, and misses the harmonic forces by 0.6%. Heat that the spins carry is left out, and so is their scattering of phonons. That scattering would lower the lattice's part, above all where the spins are disordered. In our test at 300 K, MnF₂, MnO and MnTe, and NiO and Fe₂O₃ with a U, came out at 0.7 to 1.4 times their measured conductivities, but Cr₂O₃ at 3.4 times.", "The conductivity would be 15% higher without four-phonon scattering, and unchanged in the relaxation-time approximation.", "Our own correction for the longest sound waves, which phono3py's mesh samples poorly, gives 8% of the conductivity.", "The grains' walls are taken to scatter every phonon. The conductivity in grains includes 0.92 W/(m K) of tunnelling, which was calculated again with the walls' scattering added to the modes' widths. The values by axis within one grain include tunnelling.", "Tunnelling isn't calculated again for the mean values without four-phonon scattering and with one isotope of each element, but is held at 0.92 W/(m K).", "By the fitted force constants, the lowest optical mode at Γ is 77 cm⁻¹, moving the atoms mostly perpendicular to c, with 100% of its kinetic energy on F (68% on F2 and 32% on F1); and the lowest mode of the waves that double the cell, at Z, is 68 cm⁻¹, moving the atoms mostly perpendicular to c, with 49% of its kinetic energy on F (33% on F2 and 16% on F1), 28% on Ni and 22% on Mg. A mode can be low because its atoms are heavy, so these shares needn't show which atom is held most loosely.", "A separate calculation of its harmonic spectrum, by frozen waves, found no imaginary mode at its own wavevectors."]}, "run_times": {"this_property": ["Drawing of randomly displaced supercells: 3 s on 4 vCPUs (Intel Xeon).", "r²SCAN+U single point, 38 runs (spin-polarised): from 16 s (108 atoms, 4 k-points) to 1.7 min (180 atoms, 4 k-points) on 16 vCPUs (AMD EPYC), summing to 30 min.", "PBEsol+U single point (36 atoms, 24 k-points, spin-polarised): 30 s on 4 vCPUs (AMD EPYC).", "PBEsol+U single point (36 atoms, 90 k-points, spin-polarised): 19 s on 16 vCPUs (AMD EPYC).", "PBEsol+U relaxation (36 atoms, 24 k-points, spin-polarised, 5 steps): 23 s on 16 vCPUs (AMD EPYC).", "PBEsol+U single point with band energies, 2 runs (36 atoms, 90 k-points, spin-polarised): 37 s (bands at 30 k-points) and 58 s (bands at 54 k-points) on 16 vCPUs (AMD EPYC).", "PBEsol+U DFPT permittivity and Born charges with their ground state (36 atoms, 24 k-points, further k-points of its own for the field's response, spin-polarised): 47 s on 16 vCPUs (AMD EPYC).", "phono3py and FourPhonon, phonon Boltzmann transport with three-phonon scattering and randomly sampled four-phonon processes, after a fit of force constants to given forces (18 atoms, 405 three-phonon q-points): 3.2 min on 16 vCPUs (AMD EPYC).", "Together these used 9.6 vCPU-hours."]}}